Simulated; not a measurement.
{"formula": "CaLaMg2Ag4", "space_group": "R-3m", "property": "relaxed structure and formation energy", "method": {"name": "r²SCAN", "program": "dft", "known_error": "On alloys and other crystals with few anions or none in our tests, it missed measured formation enthalpies by 0.05 eV per atom and volumes by 1.5% on average. Its competing phases and elements may have used any of our builds. Put on one zero, their energies agreed within 0.13 meV per atom in nine of ten, but about one magnetic run in fifty ended in another state."}, "notes": ["DFT took every step of the relaxation. No distortion of lower symmetry was looked for, except any that an order of spins or orbitals brings, so the crystal may be unstable against one.", "The hull is built from a list of measured and predicted phases of these elements, in the same method. Most of those were relaxed by a learned potential and then loosely by DFT, which in a few left the potential's cell as it was.", "In our tests the cohesive energies of 22 transition metals missed by 0.4 eV per atom on average, and a compound carries its elements' errors in proportion.", "The states at the Fermi level are averaged over about 0.1 eV.", "A label such as Ag1 counts that element's sites, in the structure's order.", "Our list of phases has no other structure of this formula, so none was compared."], "caution": "Some of these results are doubtful; see the notes after them.", "values": {"formation_energy_eV_per_atom": -0.23, "energy_above_hull_meV_per_atom": 48, "cohesive_energy_eV_per_atom": 2.84, "band_gap_eV": 0.0, "states_at_fermi_level_per_eV_per_atom": 0.53, "unenhanced_sommerfeld_coefficient_mJ_per_K2_per_mol_of_atoms": 1.25, "density_g_per_cm3": 6.02, "volume_Å3_per_atom": 22.73, "magnetic_order": "none", "dimensions_of_bonding": 3, "is_polar": false, "nearest_neighbours_Å": {"Mg–Ag": 2.92, "Ca–Ag": 3.02, "La–Ag": 3.12}, "neighbours": {"Ca": "8 Ag (2 at 3.02 and 6 at 3.08 Å) and 6 Mg at 3.56 Å", "La": "8 Ag (6 at 3.12 and 2 at 3.14 Å) and 6 Mg at 3.58 Å", "Mg": "8 Ag at 2.92 to 3.14 Å, 3 Ca at 3.56 Å and 3 La at 3.58 Å", "Ag1": "1 Ca at 3.02 Å, 4 Mg (1 at 3.09 and 3 at 3.11 Å), 3 La at 3.12 Å and 6 Ag (3 at 3.60 and 3 at 3.61 Å)", "Ag2": "4 Mg (1 at 2.92 and 3 at 3.14 Å), 3 Ca at 3.08 Å, 1 La at 3.14 Å and 6 Ag (3 at 3.46 and 3 at 3.61 Å)"}, "lowest_mixture_of_other_formulas": [{"formula": "La4Mg3Ag10", "space_group": "Cmce", "share_of_atoms": 0.354, "formation_energy_eV_per_atom": -0.288, "structure_is_from": "the Materials Project"}, {"formula": "CaMgAg", "space_group": "Pnma", "share_of_atoms": 0.312, "formation_energy_eV_per_atom": -0.267, "structure_is_from": "OQMD"}, {"formula": "LaMg2Ag4", "space_group": "I4/mmm", "share_of_atoms": 0.292, "formation_energy_eV_per_atom": -0.273, "structure_is_from": "OQMD"}, {"formula": "CaAg", "space_group": "Cmcm", "share_of_atoms": 0.042, "formation_energy_eV_per_atom": -0.306, "structure_is_from": "the Materials Project"}], "energy_above_that_mixture_meV_per_atom": 48, "lower_form_from_a_second_start": {"space_group": "R-3m", "cell": {"a": 4.788, "c": 28.425}, "sites": [["Ca", "3a", 0, 0, 0], ["La", "3b", 0, 0, 0.5], ["Mg", "6c", 0, 0, 0.2526], ["Ag", "6c", 0, 0, 0.105], ["Ag", "6c", 0, 0, 0.3899]]}}, "structure": {"cell": {"a": 5.088, "c": 24.333}, "sites": [["Ca", "3a", 0, 0, 0], ["La", "3b", 0, 0, 0.5], ["Mg", "6c", 0, 0, 0.2508], ["Ag", "6c", 0, 0, 0.1239], ["Ag", "6c", 0, 0, 0.3708]], "relaxed_in": "r²SCAN", "before_relaxation": {"source": "a calculated one from the Alexandria database", "space_group": "R-3m", "cell": {"a": 5.126, "c": 24.392}, "sites": [["Ca", "3a", 0, 0, 0], ["La", "3b", 0, 0, 0.5], ["Mg", "6c", 0, 0, 0.2501], ["Ag", "6c", 0, 0, 0.1242], ["Ag", "6c", 0, 0, 0.371]]}}, "notes_on_the_results": {"notes": ["Started from a learned potential's guess instead, DFT relaxes the crystal into another form, with space group R-3m and 23.51 Å³ per atom, which is 12 meV per atom lower, and which the energy above the hull doesn't count.", "Neighbours in that form: Ca has 8 Ag (2 at 2.99 and 6 at 3.20 Å) and 6 Mg at 3.59 Å. La has 8 Ag (2 at 3.13 and 6 at 3.27 Å) and 6 Mg at 3.69 Å. Mg has 6 Ag at 2.85 Å, 3 Ca at 3.59 Å and 3 La at 3.69 Å. Ag1 has 3 Mg at 2.85 Å, 1 Ca at 2.99 Å, 3 Ag at 3.09 Å and 3 La at 3.27 Å. Ag2 has 3 Mg at 2.85 Å, 3 Ag at 3.09 Å, 1 La at 3.13 Å and 3 Ca at 3.20 Å.", "The other values and the later notes are of the crystal, and not of that form.", "The formation energy is relative to fcc Ca, double hcp La, hcp Mg and fcc Ag.", "No lower state came from starting with parallel spins."]}, "run_times": {"relaxation_and_ground_state": ["The learned potential PET-MAD, first guess at the structure, which DFT may not use (8 atoms): 20 s on 4 vCPUs (AMD EPYC).", "r²SCAN single point, 10 runs (8 atoms): from 7 s (196 k-points, light settings) to 19 s (242 k-points, spin-polarised, light settings) on 4 vCPUs (AMD EPYC), summing to 2.1 min.", "r²SCAN relaxation, 2 runs (8 atoms): 8 s (242 k-points, 5 steps) and 9 s (256 k-points, 4 steps) on 16 vCPUs (AMD EPYC).", "r²SCAN relaxation (8 atoms, 108 k-points, 4 steps): 12 s on 4 vCPUs (AMD EPYC).", "r²SCAN single point with band energies (8 atoms, 256 k-points, bands at 150 k-points): 11 s on 16 vCPUs (AMD EPYC).", "Together these used 18 vCPU-minutes."]}}